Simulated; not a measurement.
{"formula": "Na14Cd2O9", "space_group": "P-3", "property": "point defect", "of": {"defect": "interstitial Na"}, "method": {"name": "r²SCAN supercell at one k-point, searched from several starting structures in PBEsol, corrected for its size, and set against HSE06's band edges", "program": "VASP 6.6.1, with our DFT code for the band edges and the permittivity, and pydefect 0.10.1 for the correction"}, "notes": ["Charges from +1 to −1 were calculated, in a supercell of 75 atoms whose images lie 11.5 Å apart. There, at one mean-value k-point, away from Γ, VASP relaxed six defect structures with PBEsol, and then, with r²SCAN, the best at each charge that the defect held. A relaxation stops, often at its first step in the second functional, once it is predicted to gain under 4 meV more in the first or 8 meV in the second, and that gain is counted. One that runs out of steps may have up to 50 meV left. The size correction (after Kumagai and Oba) uses a static permittivity of 6.6 to 7.7 by axis.", "Only its likeliest places were calculated, so a lower one may have been missed. Only the nearest neighbours are listed, so longer bonds may be left out. HSE06 often makes so wide a gap too narrow, by a few tenths of an eV or, in the widest, by over 2 eV, so levels may lie further from one edge or both than is given, and one just inside the true gap may be missed. The edges' error also passes into the formation energies of charged states, and of those with a shallow or localised carrier.", "The remaining notes are on the crystal's structure and ground state.", "The gap of an oxide of Zn, Cd, In or tetravalent Sn in r²SCAN is often half the real one."], "structure": {"cell": {"a": 6.728, "c": 9.374}, "sites": [["Na", "2c", 0, 0, 0.2539], ["Na", "6g", 0.0411, 0.3583, 0.0922], ["Na", "6g", 0.0609, 0.6867, 0.4094], ["Cd", "2d", "1/3", "2/3", 0.7403], ["O", "1a", 0, 0, 0], ["O", "2d", "1/3", "2/3", 0.9753], ["O", "6g", 0.0388, 0.6947, 0.6598]], "relaxed_in": "r²SCAN", "starting_structure": "a calculated one from the Materials Project"}, "values": {"host_band_gap_eV": 2.89, "stable_charges": [1, 0], "transition_levels": [{"charges": "+1/0", "above_valence_band_eV": 2.79, "below_conduction_band_eV": 0.09, "kind": "shallow donor"}], "formation_energy_with_fermi_level_at_valence_band_top_eV": {"+1": -1.95, "0": 0.85}, "formation_energy_with_fermi_level_in_mid_gap_eV": -0.5, "growth_for_these_energies": {"favours_the_defect": "most", "chemical_potentials_from_elements_at_0_K_eV": {"Na": -0.6}, "in_equilibrium_with": ["elemental Cd", "solid Na₂O from the Materials Project", "solid Na₆CdO₄ from Alexandria"]}, "opposite_growth": {"chemical_potentials_from_elements_at_0_K_eV": {"Na": -1.48}, "in_equilibrium_with": ["O₂ gas at 1000 K and 1 bar", "solid Na₂O from the Materials Project"], "adds_to_formation_energy_eV": 0.88}}, "ground_state": {"method": "r²SCAN", "program": "our DFT code", "energy_above_hull_meV_per_atom": 2, "magnetic_order": "none"}, "notes_on_the_results": {"notes": ["Aligned by the mean electrostatic potential, HSE06's valence-band top lies 0.69 eV below r²SCAN's, and its conduction-band bottom 0.19 eV above r²SCAN's, whose gap is 2.00 eV with the supercell's settings. Unless it is said below, a deep level stays put while those edges move, so its depth changes by that edge's shift.", "The level (+1/0) is shallow: no deeper state of its electron was found by a search that began in PBEsol, and a hydrogen-like model with a calculated band mass of 0.36 free-electron masses binds it by roughly 0.091 eV.", "At a charge of +1, it has 4 O at 2.28 to 2.41 Å and 6 Na at 2.73 Å.", "These energies put the crystal 2 meV per atom above its competing phases of other formulas, which is within the functional's error, so it is taken as level with them, which narrows the chemical potentials' range or fixes them. From its element at 0 K, whatever else that would form, it costs 0.60 eV less.", "O₂ is taken as no richer than at 1000 K and 1 bar, and all else is at 0 K. With the Fermi level less than 1.95 eV above the valence-band top its energy is below zero, so it would form until it had pushed the Fermi level back."], "on_the_method": {"known_error": "This sort of defect wasn't checked systematically, but donors' levels deeper than 0.1 eV were 0.4 eV from measured ones on average, and anion vacancies' 0.6 eV; formation energies were 0.5 eV off for Schottky and Frenkel pairs, nearly all in halides, and a like calculation of neutral oxygen vacancies was 0.8 eV off."}}, "run_times": {"this_property": ["Our DFT code, r²SCAN single point (25 atoms, 24 k-points): 13 s on 4 vCPUs (AMD EPYC).", "Our DFT code, HSE06 single point (25 atoms, 24 k-points): 55 s on 16 vCPUs (AMD EPYC).", "Our DFT code, r²SCAN single point with band energies (25 atoms, 48 k-points, bands at 4 k-points): 16 s on 4 vCPUs (AMD EPYC).", "Our DFT code, r²SCAN DFPT Γ-point phonons, permittivity and Born charges with their ground state (25 atoms, 48 k-points, further k-points of its own for the field's response): 73 s on 16 vCPUs (AMD EPYC).", "pydefect, finite-size charge corrections, 6 runs: 2 to 4 s each on 4 vCPUs (AMD EPYC), summing to 17 s.", "Its runs, timed or not, include those on the perfect crystal, and any on an element, but not those behind its hull of competing phases."]}}